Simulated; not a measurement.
{"formula": "KTiCl3", "space_group": "P1", "property": "effective masses", "method": {"name": "r²SCAN+U+rVV10 without spin–orbit coupling or phonons, as the bare bands' conductivity masses, averaged over each edge's carriers at 300 K", "program": "The DFT code and BoltzTraP2 26.3.1"}, "notes": ["A carrier's mass is the harmonic mean over directions.", "The distance to the next band is the least at one k-point, among the states within 0.1 eV of the edge.", "The moments are held in their order, which a real crystal may have lost at 300 K. Another order, even of nearly the same energy, can halve or double a heavy mass.", "Values are capped at 50 mₑ. A heavier mass is only rough, and the interpolation's noise can make it far too light.", "These masses can depend strongly on the U, and with the same U two codes differed by a quarter in one of our tests. Real carriers in such a crystal may hop as small polarons, which are left out.", "The remaining notes are on the crystal's structure and ground state.", "In our tests on five chlorides and bromides, the gap in r²SCAN with a U was up to 1.5 eV too narrow.", "r²SCAN+U+rVV10 can choose the wrong magnetic order, or give one to a crystal that really has none.", "With a U, an order of the d orbitals can distort a crystal far more than it really does."], "caution": "Some of these results are doubtful; see the notes after them.", "structure": {"cell": {"a": 6.321, "b": 11.806, "c": 11.939, "alpha": 60.59, "beta": 89.99, "gamma": 89.98}, "sites": [["K", "1a", 0, 0, 0], ["K", "1a", 0.0004, 0.3388, 0.3195], ["K", "1a", 0.0103, 0.6608, 0.6597], ["K", "1a", 0.4973, 0.3238, 0.6746], ["K", "1a", 0.4965, 0.6643, 0.9899], ["K", "1a", 0.5065, 0.0061, 0.3323], ["Ti", "1a", 0.1582, 0.3316, 0.9967], ["Ti", "1a", 0.3642, 0.9998, 0.6623], ["Ti", "1a", 0.3716, 0.6654, 0.3292], ["Ti", "1a", 0.6447, 0.3322, 0.9959], ["Ti", "1a", 0.8502, 0.9989, 0.6634], ["Ti", "1a", 0.8572, 0.6645, 0.3303], ["Cl", "1a", 0.1079, 0.0328, 0.484], ["Cl", "1a", 0.1077, 0.1441, 0.7], ["Cl", "1a", 0.1091, 0.8176, 0.8087], ["Cl", "1a", 0.1146, 0.6912, 0.1525], ["Cl", "1a", 0.1153, 0.8169, 0.3577], ["Cl", "1a", 0.1165, 0.4848, 0.4802], ["Cl", "1a", 0.3999, 0.506, 0.833], ["Cl", "1a", 0.4005, 0.1677, 0.9835], ["Cl", "1a", 0.4008, 0.3239, 0.1692], ["Cl", "1a", 0.6071, 0.9754, 0.8428], ["Cl", "1a", 0.608, 0.8439, 0.6343], ["Cl", "1a", 0.609, 0.1814, 0.5091], ["Cl", "1a", 0.6152, 0.5207, 0.2862], ["Cl", "1a", 0.6146, 0.6279, 0.5135], ["Cl", "1a", 0.6158, 0.8503, 0.1843], ["Cl", "1a", 0.8998, 0.1598, 0.1578], ["Cl", "1a", 0.9002, 0.4937, 0.0071], ["Cl", "1a", 0.9007, 0.3407, 0.8264]], "relaxed_in": "r²SCAN+U+rVV10 (U = 1.4 eV on Ti)", "starting_structure": "a calculated one from the Materials Project"}, "values": {"electron_mass_mₑ": "over 50", "electron_masses_by_direction_mₑ": {"at 2° from the normal to the bc plane": "over 50", "at 2° from [011]": "over 50", "along [01−1]": "over 50"}, "electron_density_of_states_mass_mₑ": 14, "effective_density_of_conduction_states_at_300_K_per_cm3": 1.3e+21, "distance_to_the_next_conduction_band_of_its_spin_eV": 0.0, "hole_mass_mₑ": 19, "hole_masses_by_direction_mₑ": {"along a": 6.7, "at 9° from [011]": "over 50", "at 10° from [01−1]": "over 50"}, "hole_density_of_states_mass_mₑ": 8.2, "effective_density_of_valence_states_at_300_K_per_cm3": 5.9e+20, "distance_to_the_next_valence_band_of_its_spin_eV": 0.03}, "ground_state": {"method": "r²SCAN+U+rVV10", "program": "dft", "energy_above_hull_meV_per_atom": 10, "magnetic_order": "antiferromagnetic", "kind_of_order_is_decided_in_this_method": false}, "notes_on_the_results": {"notes": ["Electrons: 58 mₑ at 2° from the normal to the bc plane, 500 at 2° from [011] and 1300 along [01−1], with a harmonic mean of 150. Their density-of-states mass, with all bands and valleys, is 13.7 mₑ. At the edge's own wavevector, the next band of its spin lies 0.04 eV higher. Among the states within 0.1 eV of the edge, that vertical distance falls to zero.", "Holes: 6.67 mₑ along a, 150 at 9° from [011] and 320 at 10° from [01−1], with a harmonic mean of 18.8. Their density-of-states mass, with all bands and valleys, is 8.18 mₑ. At the edge's own wavevector, the next band of its spin lies 0.06 eV lower. Among the states within 0.1 eV of the edge, that vertical distance falls to about 0.03 eV.", "The magnetic cell is twice as large as the crystal's primitive cell. That folds the bands, so the next band can be the same one, brought from another wavevector.", "The interpolation failed our checks on a uniform k-mesh of 45 points, so these masses are from one of 125, with any finer points near the band edges.", "The remaining notes are on the crystal's structure and ground state.", "The crystal's relaxation began in space group P6_3 with 30 atoms in the primitive cell, and didn't keep that symmetry.", "Started from a learned potential's guess instead, DFT relaxes the crystal into another form, with space group P1 and 25.73 Å³ per atom, which is 6 meV per atom lower.", "The crystal lies 10 meV per atom above another structure of this formula, one from our own calculations in space group Pnma."], "on_the_method": {"known_error": "We have no test on magnets or on bands as narrow as its electrons' and holes', whose masses depend strongly on the functional and the U, and whose real carriers often hop as small polarons."}}, "run_times": {"this_property": ["r²SCAN+U+rVV10 single point with band energies, 9 runs (60 atoms, 36 k-points, spin-polarised): from 5.8 min (bands at 23 k-points) to 29 min (bands at 320 k-points) on 16 vCPUs (AMD EPYC), summing to 2.8 h.", "BoltzTraP2, band interpolation and Boltzmann transport, 2 runs (60 atoms, 30 bands): 4 s (429 irreducible k-points) and 5 s (37 irreducible k-points) on 4 vCPUs.", "Together these used 44 vCPU-hours."]}}